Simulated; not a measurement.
{"material": "amorphous SiO₂/largely crystalline HfO₂ with an oxide layer of 75% V and 25% Sr", "family": "dipole layers between amorphous silica and largely crystalline hafnia", "design": {"dopant": "V", "codopant": "Sr", "share": 25}, "added_cations_1e14_per_cm2": {"Sr": 1.81, "V": 5.44}, "method": "Learned potentials made this structure. NEP89 quenched the two films, and PET-MAD relaxed them, and then, with every mass set to 25 u, melted the middle of the stack at 5000 K, held it at 3200 K for 4.5 ps, cooled it to 1400 K in 9 ps and then to 100 K, and relaxed it. r²SCAN at 500 eV (PAW, Γ point, dipole correction) then relaxed it for up to 12 steps, towards 0.12 eV/Å. Atoms tagged 0 stayed where the potentials put them, and those tagged 2 moved as one body. The undoped stacks' and crystalline oxides' values were calculated beforehand in the DFT code, with the same PAW files. A threshold shift is the vacuum step of a blank, which is the same stack with a layer of HfO₂, less this stack's.", "check_against_measurements": "This method missed its check: for six elements, differences between mean shifts were 0.32 V off, where 0.25 was allowed and predicting no change gives 0.44. That supports a large change's direction, and not its size. The other quantities are unchecked. Measured with Sr alone, in other stacks: the most negative of five caps of unknown dose (Kirsch et al., Applied Physics Letters, 2008), whose shifts were 0.25 to 0.6 V in size (Sivasubramani et al., VLSI Symposium 2007). No measured shift was compared for V.", "limits": "There is no silicon channel, gate metal or fixed charge, and the layer was put at the interface by hand. The potentials have no explicit long-range electrostatics. PET-MAD's energies favour large dipoles more than r²SCAN's do, so it probably exaggerates differences between layers. The slab's free faces can set its gap. The melt's height is fixed by an assumed volume for each oxide, which the added thickness mostly repeats.", "note": "This is one small glass. Its step scatters from glass to glass by 0.6 to 1.2 V, depending on the layer, so only the mean of many is a prediction. A state's shares are as the DFT code divides it among the atoms, and another division would give other shares.", "zero_of_the_shifts": "The blank only adds HfO₂ to HfO₂, which should shift nothing, yet its vacuum step lies 0.26 ± 0.05 V from that of the stack with no layer, for an unknown cause. So the zero of these shifts is unsure by about that much, and those from the blank were mostly more negative than the measured ones.", "threshold_shift_of_all_cells_V": {"mean": -0.378, "standard_error": 0.071, "cells": 126, "mean_from_the_stack_with_no_layer": -0.111}, "r2SCAN": {"vacuum_step_hafnia_less_silica_eV": -1.082, "slab_gap_eV": 1.599, "highest_filled_state_shares": {"O": 0.96, "Si": 0.02, "Hf": 0.01, "Sr": 0.0, "V": 0.0}, "lowest_empty_state_shares": {"O": 0.25, "Si": 0.0, "Hf": 0.01, "Sr": 0.0, "V": 0.74}, "threshold_shift_V": 0.027, "largest_force_left_eV_per_angstrom": 0.05, "dopants": {"Sr": {"effective_coordination_number": 6.54, "oxygen_bond_angstrom": 2.628, "share_of_its_oxygens_on_Si": 0.4, "share_of_its_oxygens_on_Hf": 0.47}, "V": {"effective_coordination_number": 3.81, "oxygen_bond_angstrom": 1.713, "share_of_its_oxygens_on_Si": 0.13, "share_of_its_oxygens_on_Hf": 0.7}}, "Si_O_Si_bridges": 44, "oxygens_on_one_Si": 8, "O_O_bonds": 0}, "structure_from_the_learned_potentials": {"cell_angstrom": [10.5, 10.5, 30.0], "elements": "O Si O O O Si Si Si Si O O Si O O Si O O Si O O O Si O O O O O Si Si Si O O O O O Si O Si O Si O O O Si Si O O O Si Si O O Si O Si O O O O O O Si O O Si O O O O O O Si Hf O O Hf O Hf O Hf O O Hf O Hf O O O O O Hf Hf Hf O O Hf O O O Hf O Hf O Hf O O O O Hf Hf Hf Hf O Hf O O O Hf O O O O O Hf O Hf O O O O Hf O O O O Hf O O O O O Hf O O O O Sr O O O O V V V O V O V O O O O O O V Sr O O O", "tags": "0001011010000111101011011110001101000101110000011001111010000110010101112222112111222211111122212211222211112211122221122121221111122111212222111111111111111111111111111", "positions_angstrom": [[9.705, 2.914, 5.375], [5.353, 4.503, 6.786], [2.316, 9.972, 5.9], [5.928, 3.727, 10.71], [0.91, 6.389, 7.715], [9.554, 6.995, 11.953], [6.397, 0.567, 11.364], [0.956, 6.766, 6.116], [2.054, 7.142, 11.677], [6.154, 0.969, 7.981], [7.594, 1.298, 5.813], [10.492, 2.656, 8.525], [0.578, 3.699, 7.43], [7.2, 8.423, 10.578], [4.715, 2.674, 10.94], [1.757, 7.36, 10.095], [2.037, 10.27, 10.452], [9.18, 1.547, 6.151], [5.513, 10.274, 10.227], [6.654, 5.392, 6.406], [8.771, 5.81, 12.68], [9.282, 1.509, 10.811], [1.204, 1.643, 8.903], [9.745, 1.592, 12.347], [8.884, 8.401, 12.473], [0.843, 9.881, 12.973], [6.453, 7.505, 13.175], [7.882, 5.614, 7.412], [3.874, 9.891, 6.436], [2.011, 6.292, 8.901], [0.594, 7.049, 12.358], [6.494, 6.164, 10.103], [5.508, 2.968, 6.269], [2.861, 5.782, 11.932], [10.183, 0.298, 5.802], [0.75, 9.684, 6.365], [4.953, 0.424, 5.733], [7.731, 7.153, 9.718], [9.308, 1.839, 7.75], [2.259, 4.429, 11.257], [9.961, 0.178, 10.12], [3.373, 3.305, 11.516], [0.666, 5.363, 5.293], [6.073, 1.426, 6.415], [3.725, 6.947, 6.598], [9.153, 5.271, 6.567], [5.13, 4.514, 8.407], [2.036, 4.828, 9.66], [6.979, 7.302, 14.749], [10.303, 4.247, 6.108], [4.221, 5.457, 6.141], [9.748, 2.865, 9.973], [0.889, 0.118, 9.341], [5.377, 1.644, 11.996], [6.307, 4.688, 9.505], [3.804, 10.355, 8.0], [7.51, 5.76, 14.972], [2.442, 7.147, 5.662], [4.506, 8.368, 6.361], [0.769, 9.697, 7.998], [0.193, 8.203, 5.899], [7.268, 8.524, 12.206], [7.677, 1.285, 10.704], [7.91, 7.113, 8.062], [4.909, 0.551, 8.95], [8.423, 3.435, 13.653], [7.689, 4.542, 8.633], [4.302, 1.927, 9.563], [3.37, 6.848, 8.195], [6.86, 10.057, 12.552], [9.202, 6.823, 10.362], [8.619, 4.974, 14.074], [0.891, 6.616, 24.268], [0.882, 2.614, 22.7], [0.891, 5.139, 22.884], [4.389, 1.362, 24.281], [7.792, 3.798, 18.972], [10.458, 3.122, 13.505], [2.64, 5.466, 24.701], [0.77, 2.389, 20.656], [7.125, 1.102, 15.285], [4.513, 1.916, 15.297], [6.138, 4.025, 23.174], [6.141, 0.214, 24.707], [0.887, 1.359, 24.28], [7.887, 10.393, 22.886], [5.57, 4.548, 17.182], [4.261, 6.055, 19.496], [9.601, 9.931, 17.118], [1.425, 6.365, 19.365], [6.12, 4.873, 19.127], [4.218, 2.292, 20.728], [7.889, 6.615, 24.271], [4.385, 7.863, 22.693], [0.889, 10.394, 22.879], [0.819, 7.82, 20.542], [2.638, 2.656, 24.655], [7.884, 2.616, 22.695], [1.07, 1.808, 14.496], [2.521, 0.681, 15.11], [6.141, 7.905, 24.648], [7.888, 1.364, 24.279], [4.39, 10.39, 22.892], [2.639, 4.024, 23.179], [9.412, 6.704, 20.202], [2.556, 1.321, 20.608], [2.702, 8.555, 20.936], [10.087, 4.826, 14.777], [6.138, 9.277, 23.176], [9.638, 9.28, 23.165], [4.27, 3.147, 17.033], [4.517, 7.77, 20.562], [6.536, 9.667, 17.004], [4.389, 6.61, 24.276], [2.632, 7.908, 24.646], [9.631, 2.66, 24.657], [7.884, 7.865, 22.686], [9.615, 10.337, 19.346], [5.839, 9.218, 20.896], [9.64, 5.47, 24.698], [4.388, 5.139, 22.885], [6.128, 3.799, 21.001], [9.639, 7.911, 24.636], [2.621, 4.876, 19.238], [4.385, 2.612, 22.696], [2.637, 9.276, 23.171], [4.751, 8.679, 18.524], [7.922, 8.924, 19.283], [9.629, 1.24, 20.825], [5.512, 1.416, 17.609], [6.331, 10.306, 19.204], [9.64, 0.216, 24.696], [6.139, 5.464, 24.699], [9.615, 3.702, 21.104], [7.993, 8.437, 15.083], [7.948, 2.576, 20.524], [2.634, 0.214, 24.7], [7.945, 0.968, 19.036], [7.888, 5.143, 22.883], [0.891, 7.865, 22.682], [6.136, 2.656, 24.65], [9.637, 4.027, 23.18], [5.897, 1.268, 20.461], [9.915, 9.204, 21.01], [4.345, 9.86, 15.812], [2.536, 4.154, 17.294], [9.59, 5.174, 17.411], [3.245, 0.4, 13.206], [10.382, 2.808, 16.681], [6.484, 6.578, 20.555], [0.772, 8.995, 18.819], [1.118, 2.511, 17.651], [0.44, 8.909, 17.063], [2.249, 9.963, 12.197], [0.862, 3.68, 19.038], [5.715, 0.798, 15.977], [0.015, 7.38, 16.705], [7.892, 7.21, 19.742], [0.576, 1.246, 18.744], [2.617, 3.906, 21.044], [2.935, 8.344, 12.285], [5.645, 7.39, 15.812], [1.529, 9.617, 15.855], [2.544, 1.662, 16.925], [5.184, 8.708, 16.818], [9.206, 10.294, 14.367], [7.541, 6.373, 18.303], [4.33, 3.403, 19.063], [0.934, 3.981, 12.031]]}, "structure_after_r2SCAN": {"cell_angstrom": [10.5, 10.5, 30.0], "elements": "O Si O O O Si Si Si Si O O Si O O Si O O Si O O O Si O O O O O Si Si Si O O O O O Si O Si O Si O O O Si Si O O O Si Si O O Si O Si O O O O O O Si O O Si O O O O O O Si Hf O O Hf O Hf O Hf O O Hf O Hf O O O O O Hf Hf Hf O O Hf O O O Hf O Hf O Hf O O O O Hf Hf Hf Hf O Hf O O O Hf O O O O O Hf O Hf O O O O Hf O O O O Hf O O O O O Hf O O O O Sr O O O O V V V O V O V O O O O O O V Sr O O O", "tags": "0001011010000111101011011110001101000101110000011001111010000110010101112222112111222211111122212211222211112211122221122121221111122111212222111111111111111111111111111", "positions_angstrom": [[9.705, 2.914, 5.375], [5.353, 4.503, 6.786], [2.316, 9.972, 5.9], [5.922, 3.741, 10.71], [0.91, 6.389, 7.715], [9.542, 7.027, 11.922], [6.398, 0.593, 11.343], [0.956, 6.766, 6.116], [2.036, 7.156, 11.679], [6.154, 0.969, 7.981], [7.594, 1.298, 5.813], [10.492, 2.656, 8.525], [0.578, 3.699, 7.43], [7.197, 8.437, 10.563], [4.715, 2.685, 10.942], [1.742, 7.356, 10.095], [2.036, 10.248, 10.419], [9.18, 1.547, 6.151], [5.509, 10.276, 10.23], [6.654, 5.392, 6.406], [8.682, 5.862, 12.603], [9.258, 1.552, 10.793], [1.204, 1.643, 8.903], [9.674, 1.692, 12.337], [8.894, 8.44, 12.439], [0.774, 9.919, 12.872], [6.457, 7.592, 13.187], [7.882, 5.614, 7.412], [3.874, 9.891, 6.436], [2.011, 6.292, 8.901], [0.575, 7.039, 12.353], [6.5, 6.171, 10.098], [5.508, 2.968, 6.269], [2.859, 5.802, 11.932], [10.183, 0.298, 5.802], [0.75, 9.684, 6.365], [4.953, 0.424, 5.733], [7.731, 7.166, 9.708], [9.308, 1.839, 7.75], [2.265, 4.447, 11.252], [9.956, 0.215, 10.131], [3.378, 3.326, 11.517], [0.666, 5.363, 5.293], [6.073, 1.426, 6.415], [3.725, 6.947, 6.598], [9.153, 5.271, 6.567], [5.13, 4.514, 8.407], [2.055, 4.829, 9.654], [7.003, 7.443, 14.754], [10.303, 4.247, 6.108], [4.221, 5.457, 6.141], [9.748, 2.898, 9.96], [0.876, 0.121, 9.336], [5.386, 1.661, 11.998], [6.307, 4.694, 9.503], [3.804, 10.355, 8.0], [7.538, 5.904, 14.988], [2.442, 7.147, 5.662], [4.506, 8.368, 6.361], [0.769, 9.697, 7.998], [0.193, 8.203, 5.899], [7.282, 8.567, 12.185], [7.659, 1.316, 10.655], [7.91, 7.113, 8.062], [4.909, 0.551, 8.95], [8.365, 3.532, 13.712], [7.689, 4.542, 8.633], [4.304, 1.924, 9.572], [3.37, 6.848, 8.195], [6.892, 10.103, 12.528], [9.214, 6.856, 10.329], [8.584, 5.089, 14.035], [0.909, 7.075, 24.137], [0.9, 3.073, 22.569], [0.908, 5.598, 22.753], [4.407, 1.821, 24.149], [7.792, 4.211, 18.831], [10.402, 3.223, 13.49], [2.658, 5.924, 24.569], [0.786, 2.824, 20.528], [7.096, 1.31, 15.095], [4.513, 2.238, 15.141], [6.156, 4.484, 23.043], [6.159, 0.673, 24.576], [0.905, 1.818, 24.149], [7.905, 10.851, 22.755], [5.591, 4.92, 17.042], [4.281, 6.47, 19.368], [9.658, 10.277, 16.969], [1.472, 6.778, 19.295], [6.116, 5.298, 18.997], [4.237, 2.726, 20.607], [7.907, 7.074, 24.14], [4.403, 8.322, 22.562], [0.907, 10.853, 22.748], [0.838, 8.239, 20.442], [2.655, 3.115, 24.524], [7.902, 3.074, 22.564], [0.981, 1.88, 14.456], [2.555, 0.929, 15.056], [6.159, 8.364, 24.517], [7.906, 1.822, 24.148], [4.408, 10.849, 22.76], [2.657, 4.482, 23.048], [9.42, 7.145, 20.057], [2.572, 1.763, 20.496], [2.716, 8.992, 20.809], [10.09, 5.008, 14.649], [6.156, 9.736, 23.045], [9.656, 9.739, 23.034], [4.31, 3.517, 16.891], [4.528, 8.195, 20.445], [6.601, 9.988, 16.897], [4.407, 7.069, 24.144], [2.65, 8.367, 24.514], [9.649, 3.118, 24.525], [7.902, 8.324, 22.554], [9.64, 10.757, 19.213], [5.826, 9.663, 20.742], [9.658, 5.929, 24.567], [4.406, 5.598, 22.754], [6.138, 4.249, 20.865], [9.657, 8.369, 24.504], [2.645, 5.29, 19.085], [4.403, 3.07, 22.564], [2.655, 9.735, 23.04], [4.75, 9.058, 18.377], [7.935, 9.348, 19.154], [9.649, 1.671, 20.682], [5.52, 1.734, 17.462], [6.349, 10.753, 19.057], [9.658, 0.674, 24.565], [6.157, 5.922, 24.568], [9.632, 4.142, 20.958], [8.043, 8.558, 15.066], [7.966, 3.007, 20.394], [2.652, 0.672, 24.568], [7.972, 1.386, 18.9], [7.906, 5.601, 22.752], [0.909, 8.323, 22.551], [6.154, 3.115, 24.518], [9.655, 4.486, 23.048], [5.921, 1.715, 20.311], [9.93, 9.638, 20.879], [4.419, 10.168, 15.657], [2.565, 4.509, 17.148], [9.505, 5.506, 17.278], [3.161, 0.527, 13.138], [10.444, 3.189, 16.533], [6.488, 7.029, 20.444], [0.806, 9.399, 18.722], [1.174, 2.912, 17.52], [0.484, 9.226, 16.99], [2.213, 9.995, 12.171], [0.882, 4.096, 18.891], [5.684, 1.112, 15.819], [0.046, 7.691, 16.672], [7.892, 7.645, 19.617], [0.606, 1.657, 18.611], [2.649, 4.352, 20.901], [2.894, 8.374, 12.295], [5.672, 7.632, 15.798], [1.66, 9.84, 15.824], [2.569, 2.016, 16.807], [5.26, 9.029, 16.715], [9.181, 10.437, 14.295], [7.51, 6.802, 18.176], [4.353, 3.798, 18.913], [0.932, 4.008, 12.015]]}, "run_times": ["melt and quench of 2 cells with the learned potential PET-MAD, 64 runs (169 atoms): 2,301 to 7,429 s each on 4 vCPUs (AMD EPYC, Intel Xeon).", "r²SCAN relaxation, 128 runs (169 atoms): 111 to 795 s each on 16 vCPUs (AMD EPYC, Intel Xeon).", "HSE06 single point, 4 runs (169 atoms): 723 to 1,147 s each on 16 vCPUs (AMD EPYC, Intel Xeon)."]}